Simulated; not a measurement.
{"formula": "Ba2ZnUO6", "space_group": "Fm-3m", "property": "elastic stiffness", "method": {"name": "r²SCAN, from the stresses under strains of about 1% with the atoms relaxed, at 0 K", "program": "dft", "known_error": "In our tests of r²SCAN on semiconductors and insulators without moments, the bulk modulus was typically 6% from the measured one (167 crystals), and the shear modulus 4%, mostly too high (57)."}, "notes": ["The constants are the independent ones, in Voigt's notation.", "The first three moduli are a polycrystal's, as Hill's means of Reuss's and Voigt's bounds, and they give the sound speeds and the Debye temperature. The hydrostatic bulk modulus is a single crystal's, in the limit of zero pressure. The minimum conductivity is Cahill's estimate of what vibrations alone would carry in the same solid fully disordered, at high temperature, and isn't the crystal's.", "An elastically stable crystal can still have unstable vibrations.", "The values leave out spin–orbit coupling.", "The remaining notes are on the crystal's structure and ground state.", "Where empty 5f levels set the gap, that in r²SCAN can be far narrower than a hybrid functional's, and we haven't tested it against measurement.", "With spin–orbit coupling a gap in r²SCAN is usually too narrow, so it needn't be nearer the real one than the gap without."], "structure": {"cell": {"a": 8.398}, "sites": [["Ba", "8c", 0.25, 0.25, 0.25], ["Zn", "4a", 0, 0, 0], ["U", "4b", 0.5, 0.5, 0.5], ["O", "24e", 0.2523, 0, 0]], "relaxed_in": "r²SCAN", "starting_structure": "a calculated one from the Materials Project"}, "values": {"bulk_modulus_GPa": 122, "shear_modulus_GPa": 50.5, "young_modulus_GPa": 133, "poisson_ratio": 0.32, "elastically_stable": true, "elastic_constants_GPa": {"C11": 172, "C12": 97.8, "C44": 62.2}, "density_g_per_cm3": 7.56, "hydrostatic_bulk_modulus_GPa": 122, "bulk_modulus_bounds_GPa": [122, 122], "shear_modulus_bounds_GPa": [48.8, 52.1], "universal_anisotropy_index": 0.33, "bulk_over_shear_modulus": 2.43, "young_moduli_along_x_y_z_GPa": [101, 101, 101], "linear_compressibilities_along_x_y_z_per_TPa": [2.72, 2.72, 2.72], "longitudinal_sound_speed_km_per_s": 5.01, "transverse_sound_speed_km_per_s": 2.58, "mean_sound_speed_km_per_s": 2.89, "debye_temperature_K": 351, "minimum_lattice_thermal_conductivity_W_per_m_K": 0.94}, "ground_state": {"method": "r²SCAN", "program": "dft", "energy_above_hull_meV_per_atom": 5, "magnetic_order": "none"}, "run_times": {"this_property": ["r²SCAN relaxation in a fixed cell for the elastic constants, 3 runs (10 atoms, 5×5×5 k-mesh): from 8 s (1 step) to 48 s (5 steps) on 4 vCPUs (AMD EPYC), summing to 99 s."]}}